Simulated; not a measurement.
{"material": "amorphous Zn₆₆Si₂₅W₉ oxide", "family": "amorphous oxide semiconductors", "design": {"base": "Zn", "second": "W", "second_percent": 9, "third": "Si", "third_percent": 25, "fourth": null, "fourth_percent": 0}, "nominal_atomic_percent": {"O": 58.85, "Si": 10.29, "W": 3.7, "Zn": 27.16}, "method": "One cell of this glass, which learned potentials quenched from the melt and DFT then relaxed. One cell's values scatter about the glass's. Springs kept the hot anions from pairing. So fast a quench leaves more disorder than a real glass has, and the composition may really crystallise or unmix. VASP then calculated the cells in r²SCAN+rVV10 at one k-point, without spin. A cell counts as relaxed if no force is over 0.15 eV/Å. A learned potential proposes how the ions follow a strain or a field, and directions in which it slides are pinned. That can leave one cell's modulus a fifth too high. The moduli are Voigt's averages, an upper bound. Neighbours are counted within 1.32 times the cation's usual distance to its three nearest anions, and their means are over the cations. The mean bond length averages each kind of bond's median. The formation energy is from the elements' crystals and molecules, whose runs had their own cutoff and k-meshes, with no correction. The electrons' responses are plain r²SCAN's. The spectrum is of independent electrons on a finer mesh, with the empty bands raised by HSE06's shift. Tauc's line is fitted where α is 30,000 to 200,000 per cm, and no gap is given where it ends well below the cells' lowest transitions. The index is at 633 nm, from ε∞ in a finite field, with that spectrum's dispersion.", "check_against_measurements": {"summary": "Against measurements on dense films and bulk glasses of oxides and oxynitrides, this method's mean error, and its root-mean-square error in a change, were: density 1% low and 5% (45 cases); Young's modulus 18% low and 21% (29 cases); index 1% high and 3% (34 cases); dielectric constant κ 3% low and 37% (76 cases); Tauc gap 13% low and 23% (31 cases, and 1 with no value). Over amorphous materials of all sorts, they were 1% high and 2% for 50 bond lengths, and 1% high and 13% for 53 coordination numbers. No formation energy or thermal conductivity was compared.", "properties": {"density": {"bar": "met", "least_change_taken_as_resolved": "12%"}, "Young's modulus": {"bar": "missed, with an error in a change of 21% (23% among films), against a bar of 11% and 64% for predicting no change", "least_change_taken_as_resolved": "26%"}, "refractive index": {"bar": "missed, with an error in a change of 4.1% among films, against a bar of 3.5% and 19% for predicting no change", "least_change_taken_as_resolved": "7%"}, "dielectric constant κ": {"bar": "missed, with an error in a change of 37% (45% among films), against a bar of 15% and 90% for predicting no change", "least_change_taken_as_resolved": "57%"}, "mean bond length": {"bar": "missed, with an error in a change of 2.7% among films, against a bar of 2% and 22% for predicting no change", "least_change_taken_as_resolved": "4%"}, "mean coordination number": {"bar": "missed, with an error in a change of 13% (15% among films), against a bar of 10% and 69% for predicting no change", "least_change_taken_as_resolved": "17%"}}}, "atoms_in_the_cell": {"O": 58, "Si": 11, "W": 3, "Zn": 27}, "density_g_per_cm3": 4.731, "youngs_modulus_gpa": 76.981, "mean_coordination": 4.22, "mean_bond_length_angstrom": 1.877, "formation_energy_ev_per_atom": -2.128, "bulk_modulus_gpa": 72.273, "shear_modulus_gpa": 29.105, "failures": [], "structure_from_the_learned_potential": {"cubic_cell_side_angstrom": 10.802, "positions_angstrom": {"O": [[3.722, 0.249, 3.898], [10.175, 1.301, 1.137], [0.385, 1.687, 7.966], [4.577, 4.826, 10.383], [4.765, 2.907, 5.824], [2.193, 1.145, 9.952], [4.911, 10.726, 1.052], [2.725, 6.341, 6.767], [4.885, 4.903, 7.54], [8.887, 6.33, 4.648], [4.063, 5.183, 4.054], [1.716, 8.326, 5.318], [7.38, 10.014, 0.461], [7.695, 5.657, 9.528], [8.026, 1.15, 6.075], [10.704, 8.377, 3.365], [5.696, 0.309, 7.088], [8.742, 5.502, 7.184], [2.677, 0.879, 6.929], [10.147, 10.282, 9.427], [1.396, 4.503, 2.905], [6.182, 8.891, 9.019], [6.219, 2.743, 10.558], [5.051, 7.32, 0.605], [3.062, 6.733, 9.639], [6.261, 6.219, 5.327], [8.855, 10.508, 3.037], [7.55, 8.882, 5.346], [4.769, 8.307, 6.637], [2.039, 0.552, 1.801], [7.759, 0.655, 8.712], [0.188, 6.409, 6.199], [7.853, 7.387, 2.686], [10.123, 4.051, 5.455], [1.143, 8.212, 7.873], [3.601, 9.708, 8.853], [0.478, 6.544, 1.518], [1.111, 8.903, 0.177], [5.568, 8.216, 3.617], [7.791, 1.903, 1.952], [0.946, 4.174, 0.306], [3.096, 8.375, 2.635], [7.283, 3.649, 4.327], [1.796, 3.799, 8.332], [1.077, 10.611, 4.121], [6.29, 4.775, 1.503], [9.796, 2.048, 3.681], [2.956, 5.787, 1.315], [4.209, 2.961, 1.5], [8.837, 7.782, 0.375], [10.219, 9.567, 5.808], [8.751, 7.976, 8.292], [2.18, 2.221, 4.012], [10.322, 6.101, 9.226], [6.607, 2.792, 7.676], [9.106, 4.832, 1.699], [9.39, 3.131, 9.664], [4.031, 2.551, 8.379]], "Si": [[0.502, 9.187, 4.645], [5.03, 3.313, 7.378], [7.083, 1.205, 7.392], [9.671, 5.563, 5.85], [9.178, 1.197, 2.439], [1.471, 7.311, 6.565], [2.211, 0.68, 3.391], [5.33, 3.801, 0.623], [3.978, 6.267, 0.085], [8.828, 6.377, 8.575], [1.397, 5.205, 1.453]], "W": [[5.04, 9.523, 7.858], [2.117, 1.91, 8.299], [7.06, 7.517, 4.357]], "Zn": [[4.523, 6.321, 6.173], [6.633, 0.995, 0.659], [0.155, 4.293, 9.236], [10.625, 7.432, 10.614], [8.662, 2.762, 5.192], [0.465, 3.259, 4.067], [4.44, 9.705, 2.691], [3.848, 6.801, 3.162], [8.687, 10.445, 5.011], [3.505, 1.225, 0.725], [3.776, 1.36, 5.444], [8.386, 9.309, 9.746], [10.284, 9.242, 7.748], [1.354, 8.349, 2.031], [0.632, 0.025, 0.211], [9.58, 1.285, 9.094], [2.199, 8.477, 9.454], [8.498, 9.073, 1.788], [7.683, 3.809, 2.523], [9.738, 6.474, 2.829], [5.69, 9.055, 0.281], [3.226, 3.706, 3.077], [7.774, 6.081, 0.689], [9.969, 3.316, 0.769], [7.532, 3.693, 9.396], [3.096, 5.227, 8.375], [5.625, 4.283, 4.584]]}}, "structure_relaxed_by_dft": {"cubic_cell_side_angstrom": 10.764, "positions_angstrom": {"O": [[3.723, 0.25, 3.883], [10.132, 1.311, 1.112], [0.36, 1.664, 7.903], [4.565, 4.803, 10.339], [4.753, 2.894, 5.806], [2.154, 1.135, 9.92], [4.883, 10.685, 1.02], [2.686, 6.274, 6.734], [4.883, 4.887, 7.523], [8.835, 6.3, 4.625], [4.056, 5.184, 4.066], [1.724, 8.291, 5.295], [7.359, 9.987, 0.469], [7.64, 5.658, 9.514], [8.021, 1.138, 6.075], [10.655, 8.337, 3.36], [5.675, 0.299, 7.035], [8.673, 5.47, 7.165], [2.669, 0.842, 6.897], [10.11, 10.248, 9.389], [1.39, 4.506, 2.902], [6.165, 8.829, 8.975], [6.2, 2.736, 10.522], [5.078, 7.279, 0.614], [3.064, 6.725, 9.608], [6.251, 6.186, 5.329], [8.84, 10.471, 3.027], [7.516, 8.854, 5.336], [4.699, 8.26, 6.6], [2.023, 0.564, 1.801], [7.713, 0.63, 8.707], [0.145, 6.427, 6.184], [7.821, 7.342, 2.657], [10.103, 4.04, 5.469], [1.151, 8.186, 7.855], [3.59, 9.706, 8.828], [0.485, 6.526, 1.488], [1.105, 8.887, 0.178], [5.542, 8.168, 3.592], [7.751, 1.895, 1.957], [0.966, 4.153, 0.289], [3.088, 8.352, 2.612], [7.278, 3.632, 4.331], [1.785, 3.775, 8.273], [1.073, 10.578, 4.116], [6.251, 4.765, 1.527], [9.777, 2.052, 3.661], [2.967, 5.769, 1.317], [4.186, 2.948, 1.508], [8.812, 7.769, 0.355], [10.188, 9.53, 5.798], [8.704, 7.959, 8.241], [2.178, 2.225, 4.015], [10.275, 6.082, 9.177], [6.59, 2.773, 7.659], [9.075, 4.823, 1.692], [9.35, 3.133, 9.615], [4.011, 2.519, 8.357]], "Si": [[0.505, 9.153, 4.634], [5.014, 3.295, 7.363], [7.055, 1.187, 7.377], [9.616, 5.546, 5.842], [9.149, 1.199, 2.424], [1.461, 7.282, 6.545], [2.207, 0.69, 3.391], [5.306, 3.785, 0.632], [3.982, 6.248, 0.086], [8.771, 6.363, 8.546], [1.406, 5.188, 1.44]], "W": [[5.016, 9.476, 7.819], [2.095, 1.887, 8.254], [7.045, 7.476, 4.343]], "Zn": [[4.478, 6.276, 6.121], [6.605, 0.992, 0.644], [0.155, 4.281, 9.179], [10.596, 7.416, 10.553], [8.653, 2.743, 5.195], [0.478, 3.263, 4.075], [4.439, 9.672, 2.677], [3.879, 6.79, 3.133], [8.663, 10.406, 4.992], [3.479, 1.225, 0.702], [3.828, 1.3, 5.455], [8.336, 9.297, 9.696], [10.251, 9.204, 7.726], [1.348, 8.324, 2.024], [0.632, 0.039, 0.209], [9.545, 1.286, 9.065], [2.205, 8.472, 9.433], [8.494, 9.037, 1.784], [7.663, 3.797, 2.523], [9.72, 6.44, 2.81], [5.68, 9.021, 0.273], [3.223, 3.697, 3.099], [7.705, 6.101, 0.716], [9.936, 3.328, 0.755], [7.497, 3.705, 9.357], [3.088, 5.2, 8.355], [5.624, 4.275, 4.593]]}}, "run_times": ["melt and quench on the learned potential PET-MAD-S 1.6 (with VASP's single points, to correct its pressure), 6 runs (99 to 102 atoms): 1,779 to 3,825 s each on 16 vCPUs (AMD EPYC, Intel Xeon).", "r²SCAN+rVV10 relaxation in VASP, 6 runs (99 to 102 atoms): 802 to 5,619 s each on 16 vCPUs (AMD EPYC, Intel Xeon).", "r²SCAN response to a field in VASP, 4 runs (99 to 100 atoms): 3,057 to 4,876 s each on 16 vCPUs (AMD EPYC).", "r²SCAN+rVV10 force constants in VASP, 4 runs (99 to 100 atoms): 1,107 to 1,481 s each on 16 vCPUs (AMD EPYC).", "r²SCAN+rVV10 elastic constants in VASP, 6 runs (99 to 102 atoms): 1,733 to 2,941 s each on 16 vCPUs (AMD EPYC).", "HSE06 levels in VASP, 4 runs (99 to 100 atoms): 204 to 472 s each on 16 vCPUs (AMD EPYC, Intel Xeon).", "r²SCAN optical spectrum in VASP, 4 runs (99 to 100 atoms): 972 to 1,778 s each on 16 vCPUs (AMD EPYC, Intel Xeon).", "r²SCAN response to a field in VASP (again, by damped steps, as the Born charges had missed their sum rule) (100 atoms): 4,280 s on 16 vCPUs (AMD EPYC)."]}